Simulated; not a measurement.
{"formula": "GdAlO3", "space_group": "Pnma", "property": "magnetic ordering temperature, exchange couplings and magnons", "method": {"name": "r²SCAN fit to collinear orders' energies, with a classical Monte Carlo", "program": "The DFT code and UppASD 6.0.2", "known_error": "Our tests had too few crystals with such spins to give its error."}, "notes": ["The couplings are from the energies of collinear orders, with the relaxed crystal held. 15 runs were made, in cells of up to 40 atoms. The k-meshes have 27 to 54 points.", "The magnons are from linear spin-wave theory without anisotropy.", "The Curie–Weiss temperature is much rougher than an ordering temperature, and can have the wrong sign where couplings compete.", "A coupling's neighbours are the number of such pairs that an atom of its first site has, on average.", "With the same couplings, quantum spins S would have mean-field and Curie–Weiss temperatures (S + 1)/S times as large as these classical ones.", "The model leaves out the spins' dipolar energy, which matters where they order at a few kelvin.", "The remaining notes are on the crystal's structure and ground state.", "The gap in r²SCAN is typically 20 to 30% too narrow, by our tests.", "r²SCAN can choose the wrong magnetic order, or give one to a crystal that really has none."], "structure": {"cell": {"a": 5.307, "b": 7.444, "c": 5.247}, "sites": [["Gd", "4c", 0.0397, 0.25, 0.491], ["Al", "4a", 0, 0, 0], ["O", "4c", 0.4849, 0.25, 0.5742], ["O", "8d", 0.2147, 0.5394, 0.7152]], "relaxed_in": "r²SCAN", "starting_structure": "a measured one from the Crystallography Open Database"}, "values": {"neel_temperature_K": 6.9, "mean_field_temperature_K": 9.5, "curie_weiss_temperature_K": -8.1, "model_keeps_the_order": true, "magnon_bandwidth_meV": 0.74, "fastest_magnon_speed_km_per_s": 0.23, "mean_spins_with_what_they_induce_μB": {"Gd": 7.0}, "chief_couplings": [{"pair": "Gd–Gd", "distance_Å": 3.67, "neighbours": 2, "spins": "opposed", "J_meV": -0.48}, {"pair": "Gd–Gd", "distance_Å": 3.75, "neighbours": 2, "spins": "opposed", "J_meV": -0.42}, {"pair": "Gd–Gd", "distance_Å": 3.8, "neighbours": 2, "spins": "opposed", "J_meV": -0.23}, {"pair": "Gd–Gd", "distance_Å": 5.07, "neighbours": 4, "spins": "parallel", "J_meV": -0.01}, {"pair": "Gd–Gd", "distance_Å": 5.25, "neighbours": 2, "spins": "parallel", "J_meV": 0.06}, {"pair": "Gd–Gd", "distance_Å": 5.31, "neighbours": 2, "spins": "parallel", "J_meV": 0.02}, {"pair": "Gd–Gd", "distance_Å": 5.49, "neighbours": 4, "spins": "parallel", "J_meV": 0.02}]}, "measured": ["The measured magnetic order is antiferromagnetic, in a G-type pattern, down to 0.6 K, by magnetisation measurements, on a single crystal (Cashion et al., Journal of Applied Physics, 1968).", "The measured Néel temperature is 3.87 K (quoted by Li et al., Materials, 2025).", "The measured Weiss temperature is −4.8 K (quoted by Raju et al., arXiv:cond-mat/9906043, 1999).", "A real order can be non-collinear, or repeat over a longer distance than any of the few arrangements that are calculated.", "A measured Weiss temperature is the intercept of a fit, and depends on the range that is fitted and on the crystal field as well as on the exchange.", "Measured: Curie-Weiss temperature -4.6 K (orthorhombic perovskite).", "Measured: Curie-Weiss temperature -4.81 K.", "Measured: Curie-Weiss temperature -4.8 K.", "Measured: Néel temperature 3.9 K.", "Measured: Néel temperature 3.87 K.", "Measured: Néel temperature 3.876 K (magnetoelectric susceptibility)."], "ground_state": {"method": "r²SCAN", "program": "dft", "energy_above_hull_meV_per_atom": 0, "magnetic_order": "antiferromagnetic"}, "notes_on_the_results": {"notes": ["They are fitted to E = −Σ J e·e over pairs of unit vectors, so a positive J favours parallel spins. There are 7 couplings, out to 5.5 Å, which take in those of longer bonds. The fit misses the energies by 0.00 meV per spin, where those energies span 2.3 meV per spin.", "All of one atom's couplings add up to: Gd +2.45 meV. In such a sum each counts as positive where it favours this order. In the model, parallel spins lie 2.3 meV per spin above this order, with the structure held.", "In the model this order is stable against every small turn, so no spiral, canting or other order lies lower."]}, "run_times": {"this_property": ["r²SCAN single point, 4 runs (20 atoms, 54 k-points, spin-polarised): 21 to 46 s each on 4 vCPUs (AMD EPYC), summing to 2.1 min.", "r²SCAN single point, 11 runs (40 atoms, spin-polarised): from 18 s (32 k-points) to 42 s (36 k-points) on 16 vCPUs (AMD EPYC), summing to 4.5 min.", "UppASD, classical Heisenberg Monte Carlo temperature scan with the model's ground state and spin waves (4 spins and 36 couplings per cell, supercells of some thousands of spins): 26 s on 16 vCPUs (AMD EPYC).", "Together these used 88 vCPU-minutes."]}}